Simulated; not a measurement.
{"formula": "CaMg2As2", "space_group": "P-3m1", "property": "point defect", "of": {"defect": "Li on Ca's site"}, "method": {"name": "r²SCAN supercell at one k-point, searched from several starting structures in PBEsol, corrected for its size, and set against HSE06's band edges", "program": "VASP 6.6.1, with our DFT code for the band edges and the permittivity, and pydefect 0.10.1 for the correction", "known_error": "Twenty-four acceptors' levels were 0.26 eV from measured ones on average, and mostly too deep; formation energies were 0.5 eV off for Schottky and Frenkel pairs, nearly all in halides, and a like calculation of neutral oxygen vacancies was 0.8 eV off."}, "notes": ["Charges from +1 to −1 were calculated, in a supercell of 50 atoms whose images lie 10.4 Å apart. There, at one mean-value k-point, away from Γ, VASP relaxed seven defect structures with PBEsol, and then, with r²SCAN, the best at each charge that the defect held. A relaxation stops, often at its first step in the second functional, once it is predicted to gain under 4 meV more in the first or 8 meV in the second, and that gain is counted. One that runs out of steps may have up to 50 meV left. The size correction (after Kumagai and Oba) uses a static permittivity of 13.2 to 15.6 by axis.", "Only the nearest neighbours are listed, so longer bonds may be left out.", "The remaining notes are on the crystal's structure and ground state.", "The gap in r²SCAN is typically 20 to 30% too narrow, by our tests."], "values": {"host_band_gap_eV": 1.91, "stable_charges": [0, -1], "transition_levels": [{"charges": "0/-1", "above_valence_band_eV": 0.03, "below_conduction_band_eV": 1.88, "kind": "shallow acceptor"}], "formation_energy_with_fermi_level_at_valence_band_top_eV": {"0": 1.12, "-1": 1.15}, "formation_energy_with_fermi_level_in_mid_gap_eV": 0.2, "growth_for_these_energies": {"favours_the_defect": "most", "chemical_potentials_from_elements_at_0_K_eV": {"Li": -1.34, "Ca": -3.0}, "in_equilibrium_with": ["solid Mg₃As₂ from the Materials Project", "solid MgAs₄ from the Materials Project", "solid LiMgAs from the Materials Project"]}}, "structure": {"cell": {"a": 4.347, "c": 7.117}, "sites": [["Ca", "1a", 0, 0, 0], ["Mg", "2d", "1/3", "2/3", 0.3662], ["As", "2d", "1/3", "2/3", 0.7492]], "relaxed_in": "r²SCAN", "starting_structure": "a measured one from the Crystallography Open Database"}, "ground_state": {"method": "r²SCAN", "program": "our DFT code", "energy_above_hull_meV_per_atom": 0, "magnetic_order": "none"}, "notes_on_the_results": {"notes": ["Aligned by the mean electrostatic potential, HSE06's valence-band top lies 0.21 eV below r²SCAN's, and its conduction-band bottom 0.04 eV above r²SCAN's, whose gap is 1.66 eV with the supercell's settings. Unless it is said below, a deep level stays put while those edges move, so its depth changes by that edge's shift.", "The level (0/−1) is shallow: no deeper state of its hole was found by a search that began in PBEsol, and a hydrogen-like model with a calculated band mass of 0.38 free-electron masses binds it by roughly 0.026 eV.", "At a charge of −1, it has 6 As at 3.08 to 3.12 Å and 6 Mg at 3.54 to 3.58 Å, where Ca had 6 As at 3.08 Å and 6 Mg at 3.62 Å.", "With the Fermi level less than 0.76 eV below the conduction-band bottom its energy is below zero, so it would form until it had pushed the Fermi level back."]}, "run_times": {"this_property": ["Our DFT code, r²SCAN single point (5 atoms, 108 k-points): 4 s on 4 vCPUs (AMD EPYC).", "Our DFT code, HSE06 single point with band energies (5 atoms, 108 k-points, bands at 2 k-points): 23 s on 16 vCPUs (AMD EPYC).", "Our DFT code, r²SCAN single point with band energies (5 atoms, 196 k-points, bands at 4 k-points): 5 s on 4 vCPUs (AMD EPYC).", "Our DFT code, r²SCAN DFPT Γ-point phonons, permittivity and Born charges with their ground state (5 atoms, 144 k-points, 405-point k-mesh for the density and further k-points of its own for the field's response): 19 s on 16 vCPUs (AMD EPYC).", "pydefect, finite-size charge corrections, 6 runs: 2 to 3 s each on 4 vCPUs, summing to 14 s.", "Its runs, timed or not, include those on the perfect crystal, and any on an element, but not those behind its hull of competing phases."]}}